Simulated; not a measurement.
{"formula": "Ca3Ga3TaSi2O14", "space_group": "P321", "property": "the elastic constants, and the bulk, shear and Young's moduli", "method": {"name": "small strains, starting from the crystal as relaxed in AM05", "program": "VASP 6.6.1", "run_in": "AM05", "as_run": ["VASP strained the relaxed crystal, in AM05."], "in_general": "The cell is strained slightly along each independent direction, its atoms are relaxed, and the elastic constants are read from the stresses, in the ground state's own method and magnetic order. The moduli are Hill's means for a dense polycrystal at 0 K. They say how a perfect crystal gives at first, and nothing of when it yields or breaks. Our DFT code, VASP or ABINIT gives the forces and stresses, and our own scripts fit the constants to them. Outside our DFT code they also relax the atoms, and they correct VASP's stress for its cutoff."}, "notes": ["VASP strained the relaxed crystal, in AM05."], "values": {"bulk_modulus_in_GPa": 103, "shear_modulus_in_GPa": 29, "Young's_modulus_in_GPa": 78}, "structure": {"cell": {"a": 8.119, "c": 4.981}, "sites": [["Ca", "3e", 0.4223, 0, 0], ["Ga", "3f", 0.745, 0, 0.5], ["Ta", "1a", 0, 0, 0], ["Si", "2d", "1/3", "2/3", 0.5511], ["O", "2d", "1/3", "2/3", 0.2291], ["O", "6g", 0.0834, 0.2249, 0.2358], ["O", "6g", 0.1538, 0.6768, 0.6922]], "relaxed_in": "AM05", "starting_structure": "a measured one from the Crystallography Open Database"}, "notes_on_the_results": {"notes": ["Elastic constants in GPa (atoms relaxed under strains of about 1%, x along a and y in the plane of a and b): C₁₁ = 145, C₁₂ = 71.4, C₁₃ = 74.3, C₃₃ = 215, C₄₄ = 15.3, C₁₄ = 0.7.", "A polycrystal, by Hill's mean: bulk modulus 103 GPa, shear modulus 28.6 GPa, Young's modulus 78.5 GPa, Poisson's ratio 0.37."]}, "run_times": {"this_calculation": ["The learned potential PET-OMat, finite-difference Hessian to precondition DFT's relaxation, 5 runs (23 atoms): 9 to 17 s each on 4 vCPUs (AMD EPYC), summing to 74 s.", "VASP, AM05 relaxation in a fixed cell for the elastic constants, 5 runs (23 atoms, 72 k-points): from 2.3 min (2 steps) to 6.6 min (6 steps) on 32 vCPUs, summing to 25 min.", "Together these used 13 vCPU-hours."]}}